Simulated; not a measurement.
{"formula": "Sr3P3N7", "space_group": "P2/c", "property": "Seebeck coefficient against doping and temperature", "of": {"carriers": "electrons"}, "method": {"name": "Boltzmann equation at a constant relaxation time, on r²SCAN's bands with spin–orbit coupling", "program": "The DFT code and BoltzTraP2 26.3.1", "known_error": "In our only tests with gaps over 1 eV in r²SCAN, on three oxides and TiCoSb, whose gaps reach 2.2 eV, it fell short of all 14 measured coefficients, typically by a third."}, "notes": ["BoltzTraP2 interpolated the bands from 214 k-points that symmetry leaves distinct, and misses further points near the edges by about 3 meV.", "Each mass is that of one parabolic band with as many electrons and the same conductivity or Seebeck coefficient.", "The values without an axis are for grains of all orientations side by side. In so low a symmetry the axes are the conductivity's principal ones, which are found anew at each doping and temperature.", "While one sign of carrier conducts, the coefficient depends on how the relaxation time changes with energy, and not on its length. The second set of values has scattering in proportion to the density of states, which in doped crystals missed measurements by more, nearly always falling short, and sometimes had the wrong sign.", "The highest power factor is sought among the dopings of 10¹⁷ to 10²¹ per cm³ that give the coefficient the carriers' own sign, and leave the Fermi level within 0.5 eV of the gap.", "Doping only moves the Fermi level in the static crystal's bands, which is crude at 10²¹ per cm³. Phonon drag and polarons are left out, and whether the crystal can be so doped or so heated isn't calculated.", "The remaining notes are on the crystal's structure and ground state.", "The gap in r²SCAN is typically 20 to 30% too narrow, by our tests."], "structure": {"cell": {"a": 6.897, "b": 7.439, "c": 7.09, "beta": 104.86}, "sites": [["Sr", "2e", 0, 0.0387, 0.25], ["Sr", "4g", 0.2371, 0.3964, 0.9497], ["P", "2f", 0.5, 0.1313, 0.25], ["P", "4g", 0.3257, 0.2068, 0.5754], ["N", "2f", 0.5, 0.7004, 0.25], ["N", "4g", 0.1094, 0.283, 0.5694], ["N", "4g", 0.3267, 0.014, 0.0996], ["N", "4g", 0.3826, 0.2669, 0.3667]], "relaxed_in": "r²SCAN", "starting_structure": "a calculated one from the Open Quantum Materials Database"}, "values": {"net_doping_per_cm3": [1e+18, 1e+19, 1e+20, 1e+21], "seebeck_coefficient_microvolt_per_K": {"300 K": [-619, -423, -245, -103], "600 K": [-729, -531, -335, -147], "900 K": [-764, -565, -367, -170]}, "seebeck_coefficient_with_scattering_by_density_of_states_microvolt_per_K": {"300 K": [-501, -305, -126, -65], "600 K": [-647, -450, -260, -127], "900 K": [-725, -527, -332, -163]}, "seebeck_coefficient_by_axis_microvolt_per_K": {"best conducting": {"300 K": [-607, -412, -233, -101], "600 K": [-719, -521, -325, -154], "900 K": [-782, -583, -386, -189]}, "second": {"300 K": [-615, -419, -239, -114], "600 K": [-750, -552, -356, -150], "900 K": [-757, -558, -359, -161]}, "third": {"300 K": [-639, -444, -268, -95], "600 K": [-718, -520, -324, -134], "900 K": [-750, -551, -353, -154]}}, "conductivity_over_relaxation_time_1e18_per_ohm_m_s": {"300 K": [0.015, 0.15, 1.4, 11], "600 K": [0.011, 0.11, 1.1, 9.5], "900 K": [0.0094, 0.094, 0.93, 8.5]}, "conductivity_over_relaxation_time_by_axis_1e18_per_ohm_m_s": {"best conducting": {"300 K": [0.018, 0.18, 1.7, 12], "600 K": [0.012, 0.12, 1.2, 10], "900 K": [0.01, 0.1, 1.0, 9.8]}, "second": {"300 K": [0.014, 0.14, 1.4, 10], "600 K": [0.011, 0.11, 1.1, 9.9], "900 K": [0.01, 0.1, 0.98, 8.7]}, "third": {"300 K": [0.012, 0.12, 1.2, 9.8], "600 K": [0.01, 0.1, 0.98, 8.2], "900 K": [0.008, 0.08, 0.79, 7.0]}}, "fermi_level_above_the_conduction_band_bottom_eV": {"300 K": [-0.11, -0.05, 0.02, 0.11], "600 K": [-0.3, -0.18, -0.06, 0.08], "900 K": [-0.51, -0.33, -0.15, 0.05]}, "conductivity_mass_in_electron_masses": {"300 K": [1.9, 1.9, 2.0, 2.6], "600 K": [2.6, 2.6, 2.6, 3.0], "900 K": [3.0, 3.0, 3.0, 3.3]}, "seebeck_mass_in_electron_masses": {"300 K": [2.6, 2.7, 3.0, 3.7], "600 K": [3.1, 3.1, 3.1, 3.0], "900 K": [2.7, 2.7, 2.7, 2.4]}, "highest_power_factor_over_relaxation_time_1e10_W_per_m_K2_s": {"300 K": 13, "600 K": 21, "900 K": 25}, "doping_at_that_power_factor_per_cm3": {"300 K": 6e+20, "600 K": 7e+20, "900 K": 8e+20}, "seebeck_coefficient_at_that_power_factor_microvolt_per_K": {"300 K": -139, "600 K": -178, "900 K": -186}, "gap_of_these_bands_eV": 3.73}, "ground_state": {"method": "r²SCAN", "program": "dft", "energy_above_hull_meV_per_atom": 0, "magnetic_order": "none"}, "notes_on_the_results": {"notes": ["The bands have a gap of 3.73 eV, against a gap of 3.73 eV without spin–orbit coupling.", "Within 0.3 eV of their bottom, the conduction bands have minima at the zone-boundary point k = (0.5, 0.5, 0) (one valley), at a point near k = (0.1, 0, 0.42) (2 valleys, 0.07 eV higher) and at a point near k = (0, 0.29, 0) (2 valleys, 0.07 eV higher). Here k is in the reciprocal axes of the conventional cell. Valleys with a barrier of under 15 meV between them count as one."]}, "run_times": {"this_property": ["r²SCAN+SOC single point with band energies, 3 runs (26 atoms, 30 k-points): from 34 s (bands at 40 k-points) to 1.7 min (bands at 178 k-points) on 16 vCPUs (AMD EPYC), summing to 2.8 min.", "BoltzTraP2, band interpolation and Boltzmann transport (26 atoms, 13 bands, 214 irreducible k-points): 5 s on 4 vCPUs (AMD EPYC).", "BoltzTraP2, band interpolation and search for valleys (26 atoms, 13 bands, 214 irreducible k-points): 3 s on 4 vCPUs (AMD EPYC).", "Together these used 46 vCPU-minutes."]}}